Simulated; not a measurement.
{"formula": "SrBiF5", "space_group": "Pbcm", "property": "spin–orbit splittings at the band edges", "method": {"name": "r²SCAN with spin–orbit coupling", "program": "dft", "known_error": "In our tests on 11 semiconductors with no atom heavier than tellurium, r²SCAN's split-off energies were typically 5% under the measured ones (in Carrier and Wei, arXiv:cond-mat/0403409), while its gaps are usually too narrow, and its spin splittings have had only one test against measurement (Sakano et al., arXiv:1205.3005)."}, "notes": ["The bands, and so the gap, were made self-consistent with spin–orbit coupling, with no atom moved.", "The crystal has an inversion, which with time reversal keeps every level twofold, so no band's spins are split.", "Coordinates of k are in the reciprocal axes of the conventional cell.", "The remaining notes are on the crystal's structure and ground state.", "Without spin–orbit coupling, the gap in r²SCAN of a compound of Pb, Bi or Po can be far wider than the real one, as it is in PbTe and Bi₂Te₃.", "With spin–orbit coupling a gap in r²SCAN is usually too narrow, so it needn't be nearer the real one than the gap without."], "values": {"r²SCAN_gap_without_the_coupling_eV": 5.93, "r²SCAN_gap_with_the_coupling_eV": 5.32, "valence_top_at": "zone-boundary point k = (0.5, 0, 0)", "conduction_bottom_at": "Γ", "valence_spin_splitting_meV": 0, "valence_spin_splitting_coefficient_α_eV_Å": 0, "conduction_spin_splitting_meV": 0, "conduction_spin_splitting_coefficient_α_eV_Å": 0}, "structure": {"cell": {"a": 4.231, "b": 8.531, "c": 11.968}, "sites": [["Sr", "4c", 0.0194, 0.25, 0], ["Bi", "4d", 0.3783, 0.5637, 0.25], ["F", "4d", -0.0007, 0.722, 0.25], ["F", "8e", 0.0518, 0.0053, 0.6111], ["F", "8e", 0.4852, 0.7351, 0.1142]], "relaxed_in": "r²SCAN", "starting_structure": "a guess, made by putting other elements into another crystal's structure, and relaxing or resizing it with learned potentials"}, "ground_state": {"method": "r²SCAN", "program": "dft", "energy_above_hull_meV_per_atom": 34, "magnetic_order": "none"}, "notes_on_the_results": {"notes": ["Without the coupling, neither edge is a threefold level that lies clear of the other bands, so no split-off energy is given."]}, "run_times": {"this_property": ["r²SCAN+SOC single point with band energies (28 atoms, 30 k-points, with a search for the band edges over many further k-points): 85 s on 16 vCPUs (Intel Xeon)."]}}